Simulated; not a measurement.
{"formula": "AgRh2F11", "space_group": "I4/mcm", "property": "lattice thermal conductivity", "of": {"temperature_K": 300}, "method": {"name": "harmonic phonons by finite displacements in r²SCAN", "program": "Our DFT code for the forces and phonopy 4.13 for the interpolation, with our own scripts for the force constants and sums", "known_error": "In our tests of r²SCAN, 11 of 136 crystals with a measured structure had an imaginary mode, and in 7 crystals whose lowest mode was at 20i to 73i cm⁻¹, VASP's lay within 9 cm⁻¹ of it."}, "notes": ["The electrons are smeared by 0.15 eV, which weakens any anomaly that comes from the Fermi surface.", "The k-points can move a metal's low modes far: in our tests a denser mesh raised one by half in one metal, and made a large imaginary one real in another.", "The spectrum is that of this magnetic state, and weak moments that the real metal lacks could hide an instability.", "Wavevectors q are in the reciprocal axes of the conventional cell.", "The remaining notes are on the crystal's structure and ground state.", "Without a U, r²SCAN can turn an insulating oxide or halide with moments into a metal.", "r²SCAN can give a metal moments that are too large, or that the real one lacks, and can choose the wrong order."], "caution": "Some of these results are doubtful; see the notes after them.", "structure": {"cell": {"a": 8.869, "c": 10.236}, "sites": [["Ag", "4a", 0, 0, 0.25], ["Rh", "8h", 0.1586, 0.6586, 0], ["F", "4d", 0, 0.5, 0], ["F", "8h", 0.3037, 0.8037, 0], ["F", "32m", 0.0552, 0.2344, 0.3708]], "relaxed_in": "r²SCAN", "starting_structure": "a calculated one from the Alexandria database"}, "values": {"conductivity_W_per_m_K": null}, "ground_state": {"method": "r²SCAN", "program": "our DFT code", "energy_above_hull_meV_per_atom": 48, "magnetic_order": "ferromagnetic", "kind_of_order_is_decided_in_this_method": false}, "notes_on_the_results": {"notes": ["No conductivity was calculated, since the Boltzmann equation needs every phonon to be real.", "The imaginary modes weren't calculated again with more k-points, although too few can make one where the bands are steep.", "There are imaginary modes at 3 of the 4 wavevectors that were calculated. The lowest calculated mode is 107i cm⁻¹ at the zone-boundary point q = (0, 0, 1). It has 100% of its kinetic energy on F, and moves the atoms mostly perpendicular to c. F moves furthest. So in r²SCAN the crystal would distort at 0 K, but that functional can invent such a mode in a magnetic metal. In our test it gave a stable ferromagnet (hcp Co) a mode of about 250i cm⁻¹ in two codes, where PBEsol has a real one at 266 cm⁻¹.", "The remaining notes are on the crystal's structure and ground state.", "The crystal's relaxation began in space group Ibam with 28 atoms in the primitive cell, and ended within 0.03 Å of the higher symmetry of space group I4/mcm.", "The magnetic order is undecided, since the lowest states are too close to rank with confidence.", "The ground state leaves out spin–orbit coupling, which is strong on Rh, and can change or remove the moments, and with them the order and any gap."]}, "run_times": {"this_property": ["Our DFT code, r²SCAN single point, 57 runs (spin-polarised): from 12 s (28 atoms, 128 k-points) to 13 min (56 atoms, 64 k-points) on 16 vCPUs, summing to 5.8 h.", "phonopy, phonon spectrum and thermal properties from given force constants (28 atoms): 3 s on 4 vCPUs (AMD EPYC).", "phonopy, phonon density of states from given force constants (28 atoms): 2 s on 4 vCPUs (AMD EPYC).", "Together these used 92 vCPU-hours."]}}